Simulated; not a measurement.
{"formula": "BaIrAl3", "space_group": "Pm-3m", "property": "relaxed structure and formation energy", "method": {"name": "r²SCAN", "program": "dft", "known_error": "On alloys and other crystals with few anions or none in our tests, it missed measured formation enthalpies by 0.05 eV per atom and volumes by 1.5% on average. Its competing phases and elements may have used any of our builds. Put on one zero, their energies agreed within 0.13 meV per atom in nine of ten, but about one magnetic run in fifty ended in another state."}, "notes": ["A learned potential took the relaxation's first steps, and DFT finished it. No distortion of lower symmetry was looked for, except any that an order of spins or orbitals brings, so the crystal may be unstable against one.", "The values with spin–orbit coupling rest on a further run, with no atom moved. All the others leave it out.", "The hull is built from a list of measured and predicted phases of these elements, in the same method. Most of those were relaxed by a learned potential and then loosely by DFT, which in a few left the potential's cell as it was.", "In our tests the cohesive energies of 22 transition metals missed by 0.4 eV per atom on average, and a compound carries its elements' errors in proportion.", "The states at the Fermi level are averaged over about 0.1 eV.", "The formation energy is relative to bcc Ba, fcc Ir and fcc Al."], "values": {"formation_energy_eV_per_atom": -0.549, "energy_above_hull_meV_per_atom": 100, "cohesive_energy_eV_per_atom": 4.54, "band_gap_eV": 0.0, "states_at_fermi_level_per_eV_per_atom": 0.17, "unenhanced_sommerfeld_coefficient_mJ_per_K2_per_mol_of_atoms": 0.41, "density_g_per_cm3": 6.04, "volume_Å3_per_atom": 22.59, "magnetic_order": "none", "formation_energy_with_spin_orbit_eV_per_atom": -0.542, "band_gap_with_spin_orbit_eV": 0.0, "states_at_fermi_level_with_spin_orbit_per_eV_per_atom": 0.18, "dimensions_of_bonding": 3, "is_polar": false, "nearest_neighbours_Å": {"Ir–Al": 2.42, "Ba–Al": 3.42}, "neighbours": {"Ba": "12 Al at 3.42 Å [cuboctahedron]", "Ir": "6 Al at 2.42 Å [octahedron]", "Al": "2 Ir at 2.42 Å (180° apart), 4 Ba at 3.42 Å and 8 Al at 3.42 Å"}, "lowest_mixture_of_other_formulas": [{"formula": "BaIr2Al5", "space_group": "Immm", "share_of_atoms": 0.711, "formation_energy_eV_per_atom": -0.744, "structure_is_from": "Alexandria"}, {"formula": "Ba4Al5", "space_group": "P6_3/mmc", "share_of_atoms": 0.2, "formation_energy_eV_per_atom": -0.292, "structure_is_from": "the Materials Project"}, {"formula": "BaIrAl2", "space_group": "Cmcm", "share_of_atoms": 0.089, "formation_energy_eV_per_atom": -0.686, "structure_is_by_analogy": true}], "energy_above_that_mixture_meV_per_atom": 100}, "structure": {"cell": {"a": 4.834}, "sites": [["Ba", "1a", 0, 0, 0], ["Ir", "1b", 0.5, 0.5, 0.5], ["Al", "3c", 0, 0.5, 0.5]], "relaxed_in": "r²SCAN", "before_relaxation": {"source": "a calculated one from the Alexandria database", "space_group": "Pm-3m", "cell": {"a": 4.857}, "sites": [["Ba", "1a", 0, 0, 0], ["Ir", "1b", 0.5, 0.5, 0.5], ["Al", "3c", 0, 0.5, 0.5]]}}, "notes_on_the_results": {"notes": ["Another structure of this formula, one from OQMD in space group Imma, lies 94 meV per atom below the crystal. That structure has a formation energy of −0.643 eV per atom and 22.2 Å³ per atom, and is listed with 10 atoms in its primitive cell. On its own mesh of k-points, that structure's gap is zero in r²SCAN.", "No lower state came from starting with parallel or opposed spins.", "Its electrons could fill whole bands, but these overlap the next by at least 1.61 eV."]}, "run_times": {"relaxation_and_ground_state": ["The learned potential PET-MAD, first guess at the structure, which DFT may not use (5 atoms): 16 s on 4 vCPUs (AMD EPYC).", "r²SCAN single point, 10 runs: from 5 s (5 atoms, 432 k-points, light settings) to 21 s (10 atoms, 216 k-points, spin-polarised, light settings) on 4 vCPUs (Intel Xeon), summing to 99 s.", "r²SCAN relaxation (5 atoms, 500 k-points, 4 steps): 9 s on 4 vCPUs (Intel Xeon).", "r²SCAN single point with band energies (5 atoms, 500 k-points, bands at 85 k-points): 10 s on 4 vCPUs (Intel Xeon).", "r²SCAN single point with density of states (5 atoms, 256 k-points, 2,048-point k-mesh for the density of states): 9 s on 4 vCPUs (Intel Xeon).", "r²SCAN+SOC single point with density of states (5 atoms, 256 k-points, 2,048-point k-mesh for the density of states): 10 s on 16 vCPUs (Intel Xeon).", "Together these used 12 vCPU-minutes."]}}